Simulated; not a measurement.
{"formula": "Zn2InSbO6", "space_group": "R3", "property": "effective masses", "method": {"name": "r²SCAN without spin–orbit coupling or phonons, as the bare bands' conductivity masses, averaged over each edge's carriers at 300 K", "program": "The DFT code and BoltzTraP2 26.3.1", "known_error": "We have no test on bands as narrow as its holes', whose masses depend strongly on the functional, and whose real carriers often hop as small polarons, while in our tests the electrons' masses of 12 semiconductors were 8% off HSE06's."}, "notes": ["A carrier's mass is the harmonic mean over directions.", "The distance to the next band is the least at one k-point, among the states within 0.1 eV of the edge.", "The remaining notes are on the crystal's structure and ground state.", "The gap of an oxide of Zn, Cd, In or tetravalent Sn in r²SCAN is often half the real one."], "structure": {"cell": {"a": 5.281, "c": 14.074}, "sites": [["Zn", "3a", 0, 0, 0], ["Zn", "3a", 0, 0, 0.4951], ["In", "3a", 0, 0, 0.218], ["Sb", "3a", 0, 0, 0.7113], ["O", "9b", 0.0022, 0.7089, 0.6197], ["O", "9b", 0.0271, 0.339, 0.7808]], "relaxed_in": "r²SCAN", "starting_structure": "a calculated one, made by putting other elements into a structure from the Materials Project or the Crystallography Open Database and relaxing it with the learned potential PET-OMat"}, "values": {"electron_mass_mₑ": 0.24, "electron_masses_by_direction_mₑ": {"in the ab plane": 0.24, "along c": 0.23}, "electron_density_of_states_mass_mₑ": 0.23, "effective_density_of_conduction_states_at_300_K_per_cm3": 2.8e+18, "conduction_bottom_at": "Γ", "distance_to_the_next_conduction_band_eV": 4.45, "hole_mass_mₑ": 4.2, "hole_masses_by_direction_mₑ": {"in the ab plane": 3.3, "along c": 8.5}, "hole_density_of_states_mass_mₑ": 8.3, "effective_density_of_valence_states_at_300_K_per_cm3": 6e+20, "valence_top_at": "Γ", "distance_to_the_next_valence_band_eV": 0.0}, "ground_state": {"method": "r²SCAN", "program": "dft", "energy_above_hull_meV_per_atom": 13, "magnetic_order": "none"}, "run_times": {"this_property": ["r²SCAN single point with band energies, 2 runs (10 atoms, 98 k-points): 7 s (bands at 1 k-point) and 18 s (bands at 78 k-points) on 4 vCPUs (AMD EPYC).", "r²SCAN single point with band energies, 4 runs (10 atoms, 98 k-points): from 9 s to 13 s (both of those: bands at 320 k-points) on 16 vCPUs (AMD EPYC), summing to 46 s.", "BoltzTraP2, band interpolation and Boltzmann transport (10 atoms, 4 bands, 605 irreducible k-points): 7 s on 4 vCPUs (AMD EPYC).", "Together these used 14 vCPU-minutes."]}}